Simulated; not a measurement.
{"formula": "Rb2CdMnF6", "space_group": "Fm-3m", "property": "band gap", "method": {"name": "HSE06, without phonons or spin–orbit coupling", "program": "dft", "known_error": "We have no test on such magnets, and in our tests on 44 magnetic insulators of 3d metals HSE06 missed the measured gap by 0.7 eV on average."}, "notes": ["Whether the gap is direct is judged in the zone of the magnetic cell, which is twice as large as the crystal's primitive cell and folds its bands.", "Excitations within a partly filled d shell can absorb light far below this gap.", "The remaining notes are on the crystal's structure and ground state.", "r²SCAN+U can choose the wrong magnetic order, or give one to a crystal that really has none."], "values": {"band_gap_eV": 3.82, "gap_type": "direct", "least_direct_gap_eV": 3.82, "sizes_of_the_largest_moments_within_atomic_spheres_μB": {"Mn": 4.26}}, "structure": {"cell": {"a": 8.65}, "sites": [["Rb", "8c", 0.25, 0.25, 0.25], ["Cd", "4a", 0, 0, 0], ["Mn", "4b", 0.5, 0.5, 0.5], ["F", "24e", 0.2564, 0, 0]], "relaxed_in": "r²SCAN+U (U = 1.7 eV on Mn)", "starting_structure": "a calculated one from the Alexandria database"}, "ground_state": {"method": "r²SCAN+U", "program": "dft", "energy_above_hull_meV_per_atom": 0, "band_gap_eV": 2.77, "magnetic_order": "antiferromagnetic"}, "run_times": {"this_property": ["HSE06 single point with band energies (20 atoms, 32 k-points, bands at 1 k-point, spin-polarised): 36 s on 16 vCPUs (Intel Xeon)."]}}